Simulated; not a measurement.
{"formula": "Lu2TiO5", "space_group": "C2/c", "property": "Seebeck coefficient against doping and temperature", "of": {"carriers": "holes"}, "method": {"name": "Boltzmann equation at a constant relaxation time, on r²SCAN's bands with spin–orbit coupling", "program": "The DFT code and BoltzTraP2 26.3.1", "known_error": "In our only tests with gaps over 1 eV in r²SCAN, on three oxides and TiCoSb, whose gaps reach 2.2 eV, it fell short of all 14 measured coefficients, typically by a third."}, "notes": ["r²SCAN puts lutetium's filled 4f level too high, which may make the holes too heavy. In our tests on 66 wide-gap oxides of Lu, their conductivity mass in r²SCAN was typically 1.5 times that on HSE06's bands, and in 20 it was over twice that.", "BoltzTraP2 interpolated the bands from 128 k-points that symmetry leaves distinct, and misses further points near the edges by about 1 meV.", "Each mass is that of one parabolic band with as many holes and the same conductivity or Seebeck coefficient.", "The values without an axis are for grains of all orientations side by side. In so low a symmetry the axes are the conductivity's principal ones, which are found anew at each doping and temperature.", "While one sign of carrier conducts, the coefficient depends on how the relaxation time changes with energy, and not on its length. The second set of values has scattering in proportion to the density of states, which in doped crystals missed measurements by more, nearly always falling short, and sometimes had the wrong sign.", "Doping only moves the Fermi level in the static crystal's bands, which is crude at 10²¹ per cm³. Phonon drag and polarons are left out, and whether the crystal can be so doped or so heated isn't calculated.", "The remaining notes are on the crystal's structure and ground state.", "In a wide-gap oxide of Ti, V, Nb, Ta, Mo or W, the gap in r²SCAN is typically 0 to 15% below the measured edge of absorption, by our tests."], "caution": "Some of these results are doubtful; see the notes after them.", "values": {"net_doping_per_cm3": [1e+18, 1e+19, 1e+20, 1e+21], "seebeck_coefficient_microvolt_per_K": {"300 K": [697, 499, 306, 148], "600 K": [811, 612, 415, 225], "900 K": [855, 657, 459, 262]}, "seebeck_coefficient_with_scattering_by_density_of_states_microvolt_per_K": {"300 K": [614, 416, 220, 45], "600 K": [724, 526, 328, 140], "900 K": [787, 589, 391, 198]}, "seebeck_coefficient_by_axis_microvolt_per_K": {"best conducting": {"300 K": [665, 467, 272, 113], "600 K": [780, 582, 385, 208], "900 K": [852, 654, 456, 276]}, "second": {"300 K": [733, 535, 341, 175], "600 K": [832, 634, 436, 243], "900 K": [870, 672, 474, 265]}, "third": {"300 K": [737, 539, 345, 176], "600 K": [831, 632, 433, 226], "900 K": [839, 640, 442, 239]}}, "conductivity_over_relaxation_time_1e18_per_ohm_m_s": {"300 K": [0.0068, 0.068, 0.66, 5.3], "600 K": [0.004, 0.04, 0.39, 3.5], "900 K": [0.0028, 0.028, 0.27, 2.6]}, "conductivity_over_relaxation_time_by_axis_1e18_per_ohm_m_s": {"best conducting": {"300 K": [0.011, 0.11, 1.1, 7.0], "600 K": [0.0048, 0.048, 0.47, 4.1], "900 K": [0.0031, 0.031, 0.31, 2.9]}, "second": {"300 K": [0.0054, 0.054, 0.54, 5.1], "600 K": [0.004, 0.04, 0.4, 3.8], "900 K": [0.003, 0.03, 0.3, 2.9]}, "third": {"300 K": [0.004, 0.04, 0.4, 3.7], "600 K": [0.0031, 0.031, 0.31, 2.8], "900 K": [0.0022, 0.022, 0.21, 2.0]}}, "fermi_level_below_the_valence_band_top_eV": {"300 K": [-0.15, -0.09, -0.02, 0.05], "600 K": [-0.37, -0.25, -0.13, 0.0], "900 K": [-0.62, -0.44, -0.26, -0.08]}, "conductivity_mass_in_electron_masses": {"300 K": [4.1, 4.1, 4.2, 5.3], "600 K": [7.1, 7.1, 7.2, 7.9], "900 K": [10, 10, 10, 11]}, "seebeck_mass_in_electron_masses": {"300 K": [4.8, 4.8, 4.9, 6.0], "600 K": [5.8, 5.8, 5.9, 6.0], "900 K": [5.5, 5.5, 5.5, 5.4]}, "highest_power_factor_over_relaxation_time_1e10_W_per_m_K2_s": {"300 K": 12, "600 K": 18, "900 K": 18}, "doping_at_that_power_factor_per_cm3": {"300 K": 1e+21, "600 K": 1e+21, "900 K": 1e+21}, "seebeck_coefficient_at_that_power_factor_microvolt_per_K": {"300 K": 148, "600 K": 225, "900 K": 262}, "gap_of_these_bands_eV": 3.21}, "structure": {"cell": {"a": 11.428, "b": 5.192, "c": 7.387, "beta": 113.73}, "sites": [["Lu", "8f", 0.1395, 0.489, 0.2552], ["Ti", "4a", 0, 0, 0], ["O", "4e", 0, 0.169, 0.25], ["O", "8f", 0.0741, 0.3188, 0.9584], ["O", "8f", 0.1704, 0.1501, 0.6405]], "relaxed_in": "r²SCAN", "starting_structure": "a calculated one from the Alexandria database"}, "ground_state": {"method": "r²SCAN", "program": "dft", "energy_above_hull_meV_per_atom": 65, "magnetic_order": "none"}, "notes_on_the_results": {"notes": ["The bands have a gap of 3.21 eV, against a gap of 3.31 eV without spin–orbit coupling.", "Within 0.3 eV of their top, the valence bands have maxima at Γ (one valley), at Γ (one valley, 0.09 eV lower), at the zone-boundary point k = (1, 0, 0) (one valley, 0.12 eV lower), at a point near k = (0.99, 0.37, −0.5) (2 valleys, 0.16 eV lower) and further off at other points. Here k is in the reciprocal axes of the conventional cell. Valleys with a barrier of under 15 meV between them count as one.", "The highest power factor is sought among the dopings of 10¹⁷ to 10²¹ per cm³ that give the coefficient the carriers' own sign, and leave the Fermi level within 0.5 eV of the gap. At 300, 600 and 900 K it is still rising at one of those limits.", "The remaining notes are on the crystal's structure and ground state.", "The crystal lies 65 meV per atom above another structure of this formula, one from the Materials Project in space group Pnma."]}, "run_times": {"this_property": ["r²SCAN+SOC single point with band energies, 2 runs (16 atoms, 60 k-points): 21 s (bands at 58 k-points) and 48 s (bands at 110 k-points) on 16 vCPUs.", "BoltzTraP2, band interpolation and Boltzmann transport (16 atoms, 26 bands, 128 irreducible k-points): 10 s on 4 vCPUs (AMD EPYC).", "BoltzTraP2, band interpolation and search for valleys (16 atoms, 26 bands, 128 irreducible k-points): 3 s on 4 vCPUs (AMD EPYC).", "Together these used 19 vCPU-minutes."]}}